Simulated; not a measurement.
{"formula": "Ba2DySbO6", "space_group": "Fm-3m", "property": "Raman spectrum", "method": {"name": "harmonic modes at Γ, from force constants, Born charges and Raman tensors by perturbation theory in r²SCAN, with Placzek's formula for a powder's areas at 532 nm and 300 K, off resonance", "program": "Our DFT code, with our own scripts for the modes, their symmetries and their areas", "known_error": "In our tests on 40 insulators, half of 110 measured Raman lines were met within 1.4%, and nine in ten within 7%; the line of largest area was the one that is measured strongest in 8 of 10 crystals (whose spectra we took from memory), and no efficiency was set against a measured one."}, "notes": ["Strongest means of largest area. Widths aren't calculated, and a narrow line may stand taller.", "Only a few kinds of bond are examined in naming a mode's motion, so it may also stretch others.", "Our tests of these vibrations against measurement had no crystal with a partly filled 4f shell in the core.", "The values leave out spin–orbit coupling.", "The remaining notes are on the crystal's structure and ground state.", "Dy is calculated as trivalent, with its 4f electrons held in the core, so their moment and levels are left out. Its PAW file is pslibrary's, regenerated with an added f projector that was set by agreement with VASP.", "The gap in r²SCAN is usually too narrow, but the 4f levels that are left out, above all Pr's and Tb's, can really lie inside a wide gap, and make the real one narrower still.", "The ground state's values with spin–orbit coupling are our DFT code's without it, plus the changes that VASP finds in r²SCAN, since our DFT code can't add it with our PAW files that hold 4f electrons in the core."], "caution": "Some of these results are doubtful; see the notes after them.", "structure": {"cell": {"a": 8.434}, "sites": [["Ba", "8c", 0.25, 0.25, 0.25], ["Dy", "4a", 0, 0, 0], ["Sb", "4b", 0.5, 0.5, 0.5], ["O", "24e", 0.2639, 0, 0]], "relaxed_in": "r²SCAN", "starting_structure": "a measured one from the Crystallography Open Database"}, "values": {"lines_allowed_by_symmetry": 4, "strongest_line_cm-1": 764, "strongest_line_percent_of_area": 55, "strongest_line_efficiency_1e-9_per_cm_per_sr": 92, "total_efficiency_1e-9_per_cm_per_sr": 170, "lines": [{"frequency_cm-1": 101, "symmetry": "T2g", "area_percent_of_strongest": 11, "kinetic_energy_and_motion": "Ba 99%"}, {"frequency_cm-1": 372, "symmetry": "T2g", "area_percent_of_strongest": 5, "kinetic_energy_and_motion": "O 99%"}, {"frequency_cm-1": 579, "symmetry": "Eg", "area_percent_of_strongest": 66, "kinetic_energy_and_motion": "O 100%; stretches Sb–O"}, {"frequency_cm-1": 764, "symmetry": "A1g", "area_percent_of_strongest": 100, "kinetic_energy_and_motion": "O 100%; stretches Sb–O"}], "optical_modes_by_where_symmetry_allows_them": {"Raman": "A1g + Eg + 2T2g", "infrared": "4T1u", "neither Raman nor infrared": "T1g + T2u"}, "mean_electronic_permittivity": 3.97}, "ground_state": {"method": "r²SCAN", "program": "our DFT code", "energy_above_hull_meV_per_atom": 0, "magnetic_order_without_4f_moments": "none"}, "notes_on_the_results": {"notes": ["The line at 579 cm⁻¹ is 66% as strong as the strongest, so the calculation's error could make them change places.", "In the vibration at 764 cm⁻¹, with the largest move of an atom taken as 0.1 Å, the first-order changes of length include +0.10 Å for Sb–O (1.99 Å long) and −0.10 Å for Dy–O (2.23 Å long).", "A separate calculation of its harmonic spectrum, by frozen waves, found no imaginary mode at its own wavevectors."]}, "run_times": {"this_property": ["Our DFT code, r²SCAN DFPT Γ-point phonons, permittivity and Born charges with their ground state (10 atoms, 4×4×4 k-mesh, 4×4×4 k-mesh for the field's response in a reduced basis, 8×8×8 k-mesh for the sum of the electric susceptibility): 5.1 min on 4 vCPUs (Intel Xeon 6975P-C).", "Our DFT code, r²SCAN DFPT Raman tensors and χ⁽²⁾ with their ground state (10 atoms, 3×3×3 k-mesh, 4×4×4 k-mesh for the field's response in a reduced basis): 5.6 min on 16 vCPUs (Intel Xeon).", "Together these used 1.8 vCPU-hours."]}}